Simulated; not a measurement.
{"formula": "Ti3B4", "space_group": "Immm", "property": "vacancy", "of": {"defect": "Ti vacancy", "site": ["Ti", "4j", 0.5, 0, 0.1852], "charge": 0}, "method": {"name": "r²SCAN supercell, relaxed in a fixed cell", "program": "dft", "known_error": "In 25 pure metals the vacancy's energy was 0.3 eV from the measured one on average and up to 1.1 eV off; no alloy or metallic compound was checked, and of magnetic compounds only two oxides, whose O vacancies were 0.3 and 0.9 eV too high."}, "notes": ["It is in a supercell of 105 atoms that repeats every 9.8 Å.", "In the compound the chemical potential of Ti is at most its element's, and wherever it is lower, the vacancy costs less by as much.", "An element's sites are numbered in the order in which the structure lists them."], "values": {"formation_energy_with_its_atom_put_in_its_element_eV": 5.13, "the_same_with_no_atom_moved_eV": 5.3, "element_as": "ω-Ti (space group P6/mmm, lower in r²SCAN than its usual form)", "change_of_net_moment_muB": 0.0}, "structure": {"cell": {"a": 3.032, "b": 3.258, "c": 13.72}, "sites": [["Ti", "2a", 0, 0, 0], ["Ti", "4j", 0.5, 0, 0.1852], ["B", "4i", 0, 0, 0.4356], ["B", "4j", 0.5, 0, 0.3682]], "relaxed_in": "r²SCAN", "starting_structure": "a calculated one from the Materials Project"}, "ground_state": {"method": "r²SCAN", "program": "dft", "energy_above_hull_meV_per_atom": 0, "magnetic_order": "none"}, "notes_on_the_results": {"notes": ["Of the sites that DFT relaxed, the cheapest is Ti2.", "Relaxing moves the nearest atoms: 7 B by between 0.04 Å inwards and 0.10 Å outwards.", "A learned potential (PET-OMat) gave DFT its first guess, and found no other low minimum by pushing the atoms around this vacancy. A further site was relaxed only with that potential, which puts Ti1 higher, though it can misrank them."]}, "run_times": {"this_property": ["The learned potential PET-OMat, relaxations of a supercell with a vacancy (104 atoms, 2 defect positions): 35 s on 16 vCPUs (AMD EPYC).", "r²SCAN relaxation in a fixed cell, 2 runs (3×3×3 k-mesh, 4 steps): 7.4 min (104 atoms) and 7.7 min (105 atoms) on 16 vCPUs (Intel Xeon).", "r²SCAN single point, 5 runs: from 22 s (7 atoms, 2,160 k-points) to 9.7 min (104 atoms, 3×3×3 k-mesh, spin-polarised) on 16 vCPUs, summing to 23 min.", "r²SCAN single point (7 atoms, 405 k-points): 5 s on 4 vCPUs (Intel Xeon).", "Together these used 10 vCPU-hours.", "Its runs, timed or not, include those on the perfect crystal, but not any shared ones behind its element's energy."]}}